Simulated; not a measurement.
{"formula": "CePd2In", "space_group": "P6_3/mmc", "property": "a calculation that gave no result", "of": {"calculation": "magnetocrystalline anisotropy", "settings": {"functional": "r2SCAN", "self-consistent": false}}, "method": {"name": "magnetocrystalline anisotropy, for the crystal as relaxed in r²SCAN", "program": "dft"}, "notes": ["The remaining notes are on the crystal's structure and ground state.", "r²SCAN leaves the 4f electron of trivalent Ce at the Fermi level, which can make an insulator a metal. A partly filled 4f shell has several states in r²SCAN, and a calculation can end in one that is up to 0.1 eV per atom above the lowest.", "r²SCAN can give a metal moments that are too large, or that the real one lacks, and can choose the wrong order."], "caution": "The crystal's structure or ground state is in some doubt; see the notes after the results.", "structure": {"cell": {"a": 4.641, "c": 9.219}, "sites": [["Ce", "2c", "1/3", "2/3", 0.25], ["Pd", "4f", "1/3", "2/3", 0.5804], ["In", "2a", 0, 0, 0]], "relaxed_in": "r²SCAN", "starting_structure": "a measured one from the Crystallography Open Database"}, "ground_state": {"method": "r²SCAN", "program": "dft", "energy_above_hull_meV_per_atom": 3, "magnetic_order": "antiferromagnetic", "kind_of_order_is_decided_in_this_method": false}, "notes_on_the_results": {"notes": ["The anisotropy is not settled, since the spins' response to spin–orbit coupling could not be solved.", "The remaining notes are on the crystal's structure and ground state.", "Learned potentials relaxed some other structures of this formula and put them higher, and DFT didn't calculate them, so one may still be lower.", "The magnetic order is undecided, since the lowest states are too close to rank with confidence."]}, "run_times": {"this_calculation": ["r²SCAN single point with force-theorem magnetic anisotropy, stopped by an error (16 atoms, 135 k-points, spin-polarised): 7.0 min on 16 vCPUs (AMD EPYC)."]}}